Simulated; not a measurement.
{"formula": "Ba3Mg2Al7", "space_group": "R-3m", "property": "plasma frequency and Fermi velocity", "method": {"name": "r²SCAN", "program": "The DFT code and BoltzTraP2 26.3.1", "known_error": "In our tests on 28 metals, its plasma frequencies missed the measured ones by 13% in the median and were mostly too high, most of all in the magnets Fe and FeSn, at 1.7 and 2.6 times the measured."}, "notes": ["BoltzTraP2 interpolated the bands from 512 irreducible k-points. The sums over the Fermi surface are at 300 K, without spin–orbit coupling. The plasma frequency is Drude's, unscreened. All electrons are taken to have one mean free path λ, which isn't calculated. Correlations that make electrons heavier are left out."], "values": {"plasma_frequency_eV": 4.2, "rms_fermi_velocity_1e5_m_per_s": 6.49, "resistivity_times_mean_free_path_1e-16_ohm_m2": 18.7, "lowest_plasma_frequency_eV": 3.82, "highest_plasma_frequency_eV": 4.38, "resistivity_times_mean_free_path_along_best_axis_1e-16_ohm_m2": 16.8, "resistivity_times_mean_free_path_along_worst_axis_1e-16_ohm_m2": 24.2}, "structure": {"cell": {"a": 6.024, "c": 28.465}, "sites": [["Ba", "3a", 0, 0, 0], ["Ba", "6c", 0, 0, 0.1427], ["Mg", "6c", 0, 0, 0.3342], ["Al", "3b", 0, 0, 0.5], ["Al", "18h", 0.1656, 0.8344, 0.2507]], "relaxed_in": "r²SCAN", "starting_structure": "a calculated one from the Alexandria database"}, "ground_state": {"method": "r²SCAN", "program": "dft", "energy_above_hull_meV_per_atom": 40, "magnetic_order": "none"}, "notes_on_the_results": {"notes": ["The plasma frequency is 4.38 eV in the ab plane and 3.82 along c, with a root mean square of 4.20. On their own k-mesh, these sums have 0.40 states per eV and atom at the Fermi level.", "The resistivity times λ is 16.8 × 10⁻¹⁶ Ω m² in the ab plane and 24.2 along c, with a harmonic mean of 18.7."]}, "run_times": {"this_property": ["r²SCAN single point with band energies, 7 runs (12 atoms, 196 k-points): from 9 s (bands at 98 k-points) to 17 s (bands at 512 k-points) on 16 vCPUs (AMD EPYC), summing to 90 s.", "BoltzTraP2, band interpolation and Boltzmann transport, 4 runs (12 atoms, 7 bands): from 6 s (213 irreducible k-points) to 11 s (512 irreducible k-points) on 4 vCPUs (AMD EPYC), summing to 32 s.", "Together these used 26 vCPU-minutes."]}}